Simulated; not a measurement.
{"formula": "AgGeNbO5", "space_group": "C2/c", "property": "Seebeck coefficient against doping and temperature", "of": {"carriers": "electrons"}, "method": {"name": "Boltzmann equation at a constant relaxation time, on r²SCAN's bands with spin–orbit coupling", "program": "The DFT code and BoltzTraP2 26.3.1", "known_error": "In our only tests with gaps over 1 eV in r²SCAN, on three oxides and TiCoSb, whose gaps reach 2.2 eV, it fell short of all 14 measured coefficients, typically by a third."}, "notes": ["BoltzTraP2 interpolated the bands from 155 k-points that symmetry leaves distinct, and misses further points near the edges by about 1 meV.", "Each mass is that of one parabolic band with as many electrons and the same conductivity or Seebeck coefficient.", "The values without an axis are for grains of all orientations side by side. In so low a symmetry the axes are the conductivity's principal ones, which are found anew at each doping and temperature.", "While one sign of carrier conducts, the coefficient depends on how the relaxation time changes with energy, and not on its length. The second set of values has scattering in proportion to the density of states, which in doped crystals missed measurements by more, nearly always falling short, and sometimes had the wrong sign.", "Doping only moves the Fermi level in the static crystal's bands, which is crude at 10²¹ per cm³. Phonon drag and polarons are left out, and whether the crystal can be so doped or so heated isn't calculated.", "The remaining notes are on the crystal's structure and ground state.", "r²SCAN puts Cu's and Ag's filled d levels too high, so such a compound's gap is typically 0.8 to 1.5 eV too narrow, and can close."], "caution": "Some of these results are doubtful; see the notes after them.", "structure": {"cell": {"a": 6.872, "b": 9.044, "c": 7.458, "beta": 114.95}, "sites": [["Ag", "4e", 0, 0.3287, 0.25], ["Ge", "4e", 0, 0.6853, 0.25], ["Nb", "4a", 0, 0, 0], ["O", "4e", 0, 0.0629, 0.25], ["O", "8f", 0.0988, 0.2029, 0.6147], ["O", "8f", 0.1987, 0.4327, 0.9109]], "relaxed_in": "r²SCAN", "starting_structure": "a calculated one from the Alexandria database"}, "values": {"net_doping_per_cm3": [1e+18, 1e+19, 1e+20, 1e+21], "seebeck_coefficient_microvolt_per_K": {"300 K": [-537, -342, -167, -71], "600 K": [-661, -463, -274, -121], "900 K": [-728, -530, -336, -160]}, "seebeck_coefficient_with_scattering_by_density_of_states_microvolt_per_K": {"300 K": [-466, -271, -100, -29], "600 K": [-569, -372, -184, -59], "900 K": [-638, -440, -247, -90]}, "seebeck_coefficient_by_axis_microvolt_per_K": {"best conducting": {"300 K": [-545, -350, -176, -79], "600 K": [-676, -478, -288, -132], "900 K": [-743, -545, -349, -170]}, "second": {"300 K": [-523, -327, -151, -47], "600 K": [-627, -430, -239, -77], "900 K": [-683, -485, -289, -110]}, "third": {"300 K": [-520, -324, -144, -34], "600 K": [-615, -417, -226, -66], "900 K": [-672, -474, -279, -106]}}, "conductivity_over_relaxation_time_1e18_per_ohm_m_s": {"300 K": [0.024, 0.24, 2.3, 19], "600 K": [0.021, 0.21, 2.0, 17], "900 K": [0.018, 0.18, 1.8, 16]}, "conductivity_over_relaxation_time_by_axis_1e18_per_ohm_m_s": {"best conducting": {"300 K": [0.047, 0.47, 4.6, 44], "600 K": [0.045, 0.45, 4.4, 42], "900 K": [0.042, 0.42, 4.1, 39]}, "second": {"300 K": [0.014, 0.14, 1.3, 7.6], "600 K": [0.01, 0.1, 0.95, 6.2], "900 K": [0.0073, 0.073, 0.7, 4.9]}, "third": {"300 K": [0.011, 0.11, 0.94, 4.4], "600 K": [0.0072, 0.071, 0.66, 3.7], "900 K": [0.0049, 0.048, 0.46, 3.0]}}, "fermi_level_above_the_conduction_band_bottom_eV": {"300 K": [-0.09, -0.03, 0.04, 0.19], "600 K": [-0.25, -0.13, -0.01, 0.17], "900 K": [-0.45, -0.27, -0.08, 0.14]}, "conductivity_mass_in_electron_masses": {"300 K": [1.2, 1.2, 1.2, 1.5], "600 K": [1.4, 1.4, 1.4, 1.6], "900 K": [1.6, 1.6, 1.6, 1.8]}, "seebeck_mass_in_electron_masses": {"300 K": [1.4, 1.4, 1.5, 2.4], "600 K": [1.8, 1.8, 1.9, 2.3], "900 K": [2.1, 2.1, 2.1, 2.2]}, "highest_power_factor_over_relaxation_time_1e10_W_per_m_K2_s": {"300 K": 9.6, "600 K": 26, "900 K": 40}, "doping_at_that_power_factor_per_cm3": {"300 K": 8e+20, "600 K": 8e+20, "900 K": 1e+21}, "seebeck_coefficient_at_that_power_factor_microvolt_per_K": {"300 K": -80, "600 K": -132, "900 K": -160}, "with_a_coefficient_of_at_least_100_microvolt_per_K": {"highest_power_factor_over_relaxation_time_1e10_W_per_m_K2_s": {"300 K": 8.5}, "doping_at_that_power_factor_per_cm3": {"300 K": 4e+20}, "seebeck_coefficient_at_that_power_factor_microvolt_per_K": {"300 K": -100}}, "gap_of_these_bands_eV": 2.05}, "ground_state": {"method": "r²SCAN", "program": "dft", "energy_above_hull_meV_per_atom": 25, "magnetic_order": "none"}, "notes_on_the_results": {"notes": ["The bands have a gap of 2.05 eV, against a gap of 2.11 eV without spin–orbit coupling.", "Within 0.3 eV of their bottom, the conduction bands have minima at Γ (one valley).", "The highest power factor is sought among the dopings of 10¹⁷ to 10²¹ per cm³ that give the coefficient the carriers' own sign, and leave the Fermi level within 0.5 eV of the gap. At 900 K it is still rising at one of those limits. At 300 K its coefficient is under 100 μV/K in size, so the carriers' own conduction of heat would leave a poor thermoelectric."]}, "run_times": {"this_property": ["r²SCAN+SOC single point with band energies, 2 runs (16 atoms, 45 k-points): 41 s (bands at 54 k-points) and 41 s (bands at 133 k-points) on 16 vCPUs (Intel Xeon).", "BoltzTraP2, band interpolation and Boltzmann transport (16 atoms, 13 bands, 155 irreducible k-points): 5 s on 4 vCPUs (Intel Xeon).", "BoltzTraP2, band interpolation and search for valleys (16 atoms, 13 bands, 155 irreducible k-points): 2 s on 4 vCPUs (Intel Xeon).", "Together these used 22 vCPU-minutes."]}}